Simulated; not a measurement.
{"formula": "Ti8Al2C3N3", "space_group": "P-3m1", "property": "optical response and colour of a metal", "method": {"name": "r²SCAN", "program": "dft", "known_error": "In our tests on 21 metals, its reflectance near 633 nm missed the measured one by 4 percentage points in the median, but by 19 to 28 in copper, TiN and AuAl₂, and in an earlier test by 38 in VN."}, "notes": ["The spectrum is that of independent particles, without local fields or spin–orbit coupling. The free electrons' damping isn't calculated, but taken as 0.1 eV. The transitions between bands are smeared by 0.1 eV, and their lifetimes, which would smooth peaks and dips, are left out.", "A reflectance is a flat surface's at normal incidence, and the colour is that of its mirror reflection in daylight. They and ε are means over polarisations. The film is free-standing and has that mean ε, and the sunlight is AM1.5G. The sphere is far smaller than the wavelength, and a value for a range is a mean over photon energy.", "The lowest plasmon is taken as the first energy at which ε₁ rises through zero with an ε₂ under 2, or under 5 if that zero is sharp. The strongest peak of energy loss can lie far higher. Over 8 eV ε₁ often grazes zero, so the plasmon can be many eV wide, and another zero could have counted. Its energy hasn't been tested against measurement."], "structure": {"cell": {"a": 3.031, "c": 23.427}, "sites": [["Ti", "2c", 0, 0, 0.1552], ["Ti", "2c", 0, 0, 0.3482], ["Ti", "2d", "1/3", "2/3", 0.0516], ["Ti", "2d", "1/3", "2/3", 0.447], ["Al", "2d", "1/3", "2/3", 0.2527], ["C", "1a", 0, 0, 0], ["C", "2d", "1/3", "2/3", 0.8909], ["N", "1b", 0, 0, 0.5], ["N", "2d", "1/3", "2/3", 0.6041]], "relaxed_in": "r²SCAN", "starting_structure": "a calculated one from the Open Quantum Materials Database"}, "values": {"unscreened_plasma_energy_of_free_electrons_eV": 2.23, "least_unscreened_plasma_energy_over_polarisations_eV": 1.75, "polarisation_of_plasmon_and_onset": "across c", "lowest_plasmon_eV": 13.12, "interband_onset_eV": null, "reflectance_percent": {"450 nm": 48, "550 nm": 54, "633 nm": 60, "650 nm": 60}, "permittivity_at_633_nm": {"ε1": -2.7, "ε2": 27}, "interband_ε2": {"0.5 eV": 61, "0.75 eV": 43, "1 eV": 35, "1.25 eV": 24, "1.5 eV": 27, "2 eV": 24, "3 eV": 14, "5 eV": 11}, "plasmonic_quality_−ε1/ε2_at_633_nm": 0.1, "colour_CIELAB": {"L*": 79, "a*": 2, "b*": 7, "C*": 7}, "sunlight_absorbed_by_an_opaque_piece_percent": 44, "daylight_through_a_10_nm_film_percent": 23, "width_of_hyperbolic_range_eV": 0.0, "absorption_of_a_small_sphere_in_water_um2_per_um3": {"400 to 700 nm": 15, "700 to 1350 nm": 4.5}, "mean_interband_ε2_from_800_to_2500_nm": 36}, "ground_state": {"method": "r²SCAN", "program": "dft", "energy_above_hull_meV_per_atom": 23, "magnetic_order": "none"}, "notes_on_the_results": {"notes": ["The free electrons' plasma energy is 2.23 eV (2.4 across c and 1.8 along c). The plasmon is given for light polarised across c, where the crystal conducts best. That polarisation's ε₁ first rises through zero at 0.43 eV, but with an ε₂ of 72 that is too damped to count as a plasmon. The lowest zero that is sharp, or has little loss, is the plasmon at 13.12 eV.", "Up to 8 eV, the mean ε₂ of the transitions between bands has a local peak of 11 at 5.4 eV. For light polarised across c, the ε₂ of the transitions between bands is already over 1 at 0.3 eV, the lowest energy that is looked at, so no onset is given. A clear window, in which it stays under 1 just above the plasmon, is looked for only where the plasmon lies under 5 eV.", "At 633 nm, by axis, ε is 0.44 + 26i across c and −9.0 + 28i along c. Depending on the polarisation, it reflects 58% across c and 65% along c, a contrast of 8 points by the unrounded values.", "The absorption of a small sphere of it in water has no strong, clear peak between 0.5 and 5 eV, but rises to 40 μm² per μm³ by 5 eV. The sphere's plasmon needs ε₁ near −3.5 and a small ε₂.", "From 3.35 eV to 3.90 eV, ε₁ is negative for one polarisation and positive for another, and that is the widest of several such stretches. But to count as hyperbolic it has to be larger in size than ε₂ in both, and no such range is 0.05 eV wide. Within that stretch it comes nearest at 3.64 eV, where ε is −1.0 + 10i across c and 2.9 + 8.5i along c."]}, "run_times": {"this_property": ["r²SCAN single point with independent-particle optics (16 atoms, 392 k-points, 167 bands, k·p interpolation between the k-points): 2.4 min on 4 vCPUs (AMD EPYC)."]}}